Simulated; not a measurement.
{"series": "the step X–H + HF → X–F + H₂ (X is the site's own atom), at the dangling bonds in a stack of SiO₂ on the polar faces of 4H-SiC", "what_changes": "the site", "about": "These values are gathered from the members' own records, and the series may have further members that aren't given here. A pair of members is compared in the methods that have both. The methods disagree on it if two put it in opposite orders, each by more than any stated margin, and it's otherwise too close to tell if one is within that margin. Signs are counted likewise. A percentage is null where the mean size is within the margin. Agreement between methods doesn't show that they're right.", "quantities": [{"quantity": "the barrier from the start, in eV", "methods_and_checks": ["Plane-wave PAW DFT, with waves that fade out about a cutoff of 510 eV and end at 561, the one k-point (¼, ¼, ¼) and 0.01 eV of Gaussian smearing. A learned potential proposed each route, and r²SCAN and HSE06 each relaxed its ends and its elastic band, unless a member's note says otherwise. The other hybrids are single points on HSE06's path, and the other functionals on r²SCAN's. Each member has its own lowest route, so the partner atoms can differ, as well as what the series changes. A route has a start and an end. Each is this route's own local minimum, with the reactants or the products side by side, and their lowest form can lie well under it. A site alone was relaxed once from the clean stack's structure, with no search for lower forms. Against 10 measured activation energies of H₂'s reaction with dangling bonds and of the H's loss, with zero-point terms, HSE06 was 0.35 eV off on average (16% of their size). That missed our marks, but beat predicting no change between like cases. The others' mean misses were: HISS 0.36 eV (17%), r²SCAN 0.39 eV (18%). At the Si and Ge of a channel, its barriers counted from H₂ in the gas were on average 0.33 eV too low (21%), and its energies to free an H atom 0.48 eV too high (18%). Some of the measured barriers count from H₂ dissolved in the oxide, which could move that first error by 0.1 eV (6%) either way. Those are all in Si, SiGe, SiC or SiO₂, and no other material's, passivant's or step's energy was checked."], "members": [{"member": "a dangling bond on C, backed by three Si, at H185, 0.8 Å into the 4H-SiC from interface 2, the C face, (000-1), of 4H-SiC under SiO₂", "note": "In HSE06 the path passes a well of at least 1.54 eV, so it is more than one step, and only one of its tops was climbed.", "HSE06": 5.51, "HISS": 5.69, "r²SCAN": 5.24, "r²SCAN+rVV10": 5.2, "RPBE": 5.32}, {"member": "a dangling bond on C, backed by three Si, at H187, 0.8 Å into the 4H-SiC from interface 2, the C face, (000-1), of 4H-SiC under SiO₂", "note": "In r²SCAN the program warned that an end may lie above its minimum, which would make the barrier from it too low.", "HSE06": 5.23, "HISS": 5.39, "r²SCAN": 5.02, "r²SCAN+rVV10": 4.99, "RPBE": 5.14}, {"member": "a dangling bond on Si, backed by three C, at H183, 0.8 Å into the 4H-SiC from interface 1, the Si face, (0001), of 4H-SiC under SiO₂", "HSE06": 1.53, "HISS": 1.61, "r²SCAN": 1.35, "r²SCAN+rVV10": 1.33, "RPBE": 1.39}, {"member": "a dangling bond on Si, backed by three O, at H189, 4.6 Å into the amorphous SiO₂ from interface 1, the Si face, (0001), of 4H-SiC under SiO₂", "HSE06": 1.69, "HISS": 1.81, "r²SCAN": 1.58, "r²SCAN+rVV10": 1.59, "RPBE": 1.57}], "agreement": {"margin": 0.05, "all methods": {"on_each_member's_sign": {"agree": 4, "disagree": 0}, "on_each_pair's_order": {"agree": 6, "disagree": 0}}, "HISS against HSE06": {"on_each_member's_sign": {"agree": 4, "disagree": 0}, "on_each_pair's_order": {"agree": 6, "disagree": 0}, "mean_difference": 0.135, "mean_absolute_difference_as_percent_of_the_mean_size": 3.9, "mean_absolute_difference_in_changes_between_members_as_percent_of_their_mean_size": 2.2}, "r²SCAN against HSE06": {"on_each_member's_sign": {"agree": 4, "disagree": 0}, "on_each_pair's_order": {"agree": 6, "disagree": 0}, "mean_difference": -0.193, "mean_absolute_difference_as_percent_of_the_mean_size": 5.5, "mean_absolute_difference_in_changes_between_members_as_percent_of_their_mean_size": 3.3}, "r²SCAN+rVV10 against HSE06": {"on_each_member's_sign": {"agree": 4, "disagree": 0}, "on_each_pair's_order": {"agree": 6, "disagree": 0}, "mean_difference": -0.212, "mean_absolute_difference_as_percent_of_the_mean_size": 6.1, "mean_absolute_difference_in_changes_between_members_as_percent_of_their_mean_size": 4.3}, "RPBE against HSE06": {"on_each_member's_sign": {"agree": 4, "disagree": 0}, "on_each_pair's_order": {"agree": 6, "disagree": 0}, "mean_difference": -0.135, "mean_absolute_difference_as_percent_of_the_mean_size": 3.9, "mean_absolute_difference_in_changes_between_members_as_percent_of_their_mean_size": 2.1}}}, {"quantity": "the reverse barrier, in eV", "methods_and_checks": ["Plane-wave PAW DFT, with waves that fade out about a cutoff of 510 eV and end at 561, the one k-point (¼, ¼, ¼) and 0.01 eV of Gaussian smearing. A learned potential proposed each route, and r²SCAN and HSE06 each relaxed its ends and its elastic band, unless a member's note says otherwise. The other hybrids are single points on HSE06's path, and the other functionals on r²SCAN's. Each member has its own lowest route, so the partner atoms can differ, as well as what the series changes. A route has a start and an end. Each is this route's own local minimum, with the reactants or the products side by side, and their lowest form can lie well under it. A site alone was relaxed once from the clean stack's structure, with no search for lower forms. Against 10 measured activation energies of H₂'s reaction with dangling bonds and of the H's loss, with zero-point terms, HSE06 was 0.35 eV off on average (16% of their size). That missed our marks, but beat predicting no change between like cases. The others' mean misses were: HISS 0.36 eV (17%), r²SCAN 0.39 eV (18%). At the Si and Ge of a channel, its barriers counted from H₂ in the gas were on average 0.33 eV too low (21%), and its energies to free an H atom 0.48 eV too high (18%). Some of the measured barriers count from H₂ dissolved in the oxide, which could move that first error by 0.1 eV (6%) either way. Those are all in Si, SiGe, SiC or SiO₂, and no other material's, passivant's or step's energy was checked."], "members": [{"member": "a dangling bond on C, backed by three Si, at H185, 0.8 Å into the 4H-SiC from interface 2, the C face, (000-1), of 4H-SiC under SiO₂", "note": "In HSE06 the path passes a well of at least 1.54 eV, so it is more than one step, and only one of its tops was climbed.", "HSE06": 3.31, "HISS": 3.43, "r²SCAN": 3.02, "r²SCAN+rVV10": 3.01, "RPBE": 3.1}, {"member": "a dangling bond on C, backed by three Si, at H187, 0.8 Å into the 4H-SiC from interface 2, the C face, (000-1), of 4H-SiC under SiO₂", "note": "In r²SCAN the program warned that an end may lie above its minimum, which would make the barrier from it too low.", "HSE06": 2.98, "HISS": 3.09, "r²SCAN": 2.87, "r²SCAN+rVV10": 2.86, "RPBE": 2.99}, {"member": "a dangling bond on Si, backed by three C, at H183, 0.8 Å into the 4H-SiC from interface 1, the Si face, (0001), of 4H-SiC under SiO₂", "HSE06": 2.01, "HISS": 2.12, "r²SCAN": 1.97, "r²SCAN+rVV10": 1.96, "RPBE": 1.84}, {"member": "a dangling bond on Si, backed by three O, at H189, 4.6 Å into the amorphous SiO₂ from interface 1, the Si face, (0001), of 4H-SiC under SiO₂", "HSE06": 2.67, "HISS": 2.85, "r²SCAN": 2.68, "r²SCAN+rVV10": 2.68, "RPBE": 2.47}], "agreement": {"margin": 0.05, "all methods": {"on_each_member's_sign": {"agree": 4, "disagree": 0}, "on_each_pair's_order": {"agree": 6, "disagree": 0}}, "HISS against HSE06": {"on_each_member's_sign": {"agree": 4, "disagree": 0}, "on_each_pair's_order": {"agree": 6, "disagree": 0}, "mean_difference": 0.13, "mean_absolute_difference_as_percent_of_the_mean_size": 4.7, "mean_absolute_difference_in_changes_between_members_as_percent_of_their_mean_size": 5.2}, "r²SCAN against HSE06": {"on_each_member's_sign": {"agree": 4, "disagree": 0}, "on_each_pair's_order": {"agree": 6, "disagree": 0}, "mean_difference": -0.107, "mean_absolute_difference_as_percent_of_the_mean_size": 4.1, "mean_absolute_difference_in_changes_between_members_as_percent_of_their_mean_size": 23.0}, "r²SCAN+rVV10 against HSE06": {"on_each_member's_sign": {"agree": 4, "disagree": 0}, "on_each_pair's_order": {"agree": 6, "disagree": 0}, "mean_difference": -0.115, "mean_absolute_difference_as_percent_of_the_mean_size": 4.4, "mean_absolute_difference_in_changes_between_members_as_percent_of_their_mean_size": 23.8}, "RPBE against HSE06": {"on_each_member's_sign": {"agree": 4, "disagree": 0}, "on_each_pair's_order": {"agree": 6, "disagree": 0}, "mean_difference": -0.142, "mean_absolute_difference_as_percent_of_the_mean_size": 5.4, "mean_absolute_difference_in_changes_between_members_as_percent_of_their_mean_size": 16.4}}}, {"quantity": "the reaction energy, in eV", "methods_and_checks": ["Plane-wave PAW DFT, with waves that fade out about a cutoff of 510 eV and end at 561, the one k-point (¼, ¼, ¼) and 0.01 eV of Gaussian smearing. A learned potential proposed each route, and r²SCAN and HSE06 each relaxed its ends and its elastic band, unless a member's note says otherwise. The other hybrids are single points on HSE06's path, and the other functionals on r²SCAN's. Each member has its own lowest route, so the partner atoms can differ, as well as what the series changes. A route has a start and an end. Each is this route's own local minimum, with the reactants or the products side by side, and their lowest form can lie well under it. A site alone was relaxed once from the clean stack's structure, with no search for lower forms. Against 10 measured activation energies of H₂'s reaction with dangling bonds and of the H's loss, with zero-point terms, HSE06 was 0.35 eV off on average (16% of their size). That missed our marks, but beat predicting no change between like cases. The others' mean misses were: HISS 0.36 eV (17%), r²SCAN 0.39 eV (18%). At the Si and Ge of a channel, its barriers counted from H₂ in the gas were on average 0.33 eV too low (21%), and its energies to free an H atom 0.48 eV too high (18%). Some of the measured barriers count from H₂ dissolved in the oxide, which could move that first error by 0.1 eV (6%) either way. Those are all in Si, SiGe, SiC or SiO₂, and no other material's, passivant's or step's energy was checked."], "members": [{"member": "a dangling bond on C, backed by three Si, at H185, 0.8 Å into the 4H-SiC from interface 2, the C face, (000-1), of 4H-SiC under SiO₂", "note": "In HSE06 the path passes a well of at least 1.54 eV, so it is more than one step, and only one of its tops was climbed.", "HSE06": 2.2, "HISS": 2.26, "r²SCAN": 2.21, "r²SCAN+rVV10": 2.19, "RPBE": 2.22}, {"member": "a dangling bond on C, backed by three Si, at H187, 0.8 Å into the 4H-SiC from interface 2, the C face, (000-1), of 4H-SiC under SiO₂", "note": "In r²SCAN the program warned that an end may lie above its minimum, which would make the barrier from it too low.", "HSE06": 2.25, "HISS": 2.3, "r²SCAN": 2.15, "r²SCAN+rVV10": 2.13, "RPBE": 2.15}, {"member": "a dangling bond on Si, backed by three C, at H183, 0.8 Å into the 4H-SiC from interface 1, the Si face, (0001), of 4H-SiC under SiO₂", "HSE06": -0.48, "HISS": -0.51, "r²SCAN": -0.62, "r²SCAN+rVV10": -0.62, "RPBE": -0.45}, {"member": "a dangling bond on Si, backed by three O, at H189, 4.6 Å into the amorphous SiO₂ from interface 1, the Si face, (0001), of 4H-SiC under SiO₂", "HSE06": -0.98, "HISS": -1.04, "r²SCAN": -1.1, "r²SCAN+rVV10": -1.09, "RPBE": -0.91}], "agreement": {"margin": 0.05, "all methods": {"on_each_member's_sign": {"agree": 4, "disagree": 0}, "on_each_pair's_order": {"agree": 5, "disagree": 0, "too_close_to_tell": 1}}, "HISS against HSE06": {"on_each_member's_sign": {"agree": 4, "disagree": 0}, "on_each_pair's_order": {"agree": 5, "disagree": 0, "too_close_to_tell": 1}, "mean_difference": 0.005, "mean_absolute_difference_as_percent_of_the_mean_size": 3.4, "mean_absolute_difference_in_changes_between_members_as_percent_of_their_mean_size": 3.6}, "r²SCAN against HSE06": {"on_each_member's_sign": {"agree": 4, "disagree": 0}, "on_each_pair's_order": {"agree": 5, "disagree": 0, "too_close_to_tell": 1}, "mean_difference": -0.0875, "mean_absolute_difference_as_percent_of_the_mean_size": 6.3, "mean_absolute_difference_in_changes_between_members_as_percent_of_their_mean_size": 3.8}, "r²SCAN+rVV10 against HSE06": {"on_each_member's_sign": {"agree": 4, "disagree": 0}, "on_each_pair's_order": {"agree": 5, "disagree": 0, "too_close_to_tell": 1}, "mean_difference": -0.095, "mean_absolute_difference_as_percent_of_the_mean_size": 6.4, "mean_absolute_difference_in_changes_between_members_as_percent_of_their_mean_size": 3.2}, "RPBE against HSE06": {"on_each_member's_sign": {"agree": 4, "disagree": 0}, "on_each_pair's_order": {"agree": 5, "disagree": 0, "too_close_to_tell": 1}, "mean_difference": 0.005, "mean_absolute_difference_as_percent_of_the_mean_size": 3.7, "mean_absolute_difference_in_changes_between_members_as_percent_of_their_mean_size": 4.2}}}, {"quantity": "the top's height over the separated reactants, with the site neutral, any molecule in the gas and any carrier at the band edge of 4H-SiC, in eV", "methods_and_checks": ["Plane-wave PAW DFT, with waves that fade out about a cutoff of 510 eV and end at 561, the one k-point (¼, ¼, ¼) and 0.01 eV of Gaussian smearing. A learned potential proposed each route, and r²SCAN and HSE06 each relaxed its ends and its elastic band, unless a member's note says otherwise. The other hybrids are single points on HSE06's path, and the other functionals on r²SCAN's. Each member has its own lowest route, so the partner atoms can differ, as well as what the series changes. A route has a start and an end. Each is this route's own local minimum, with the reactants or the products side by side, and their lowest form can lie well under it. A site alone was relaxed once from the clean stack's structure, with no search for lower forms. Against 10 measured activation energies of H₂'s reaction with dangling bonds and of the H's loss, with zero-point terms, HSE06 was 0.35 eV off on average (16% of their size). That missed our marks, but beat predicting no change between like cases. The others' mean misses were: HISS 0.36 eV (17%), r²SCAN 0.39 eV (18%). At the Si and Ge of a channel, its barriers counted from H₂ in the gas were on average 0.33 eV too low (21%), and its energies to free an H atom 0.48 eV too high (18%). Some of the measured barriers count from H₂ dissolved in the oxide, which could move that first error by 0.1 eV (6%) either way. Those are all in Si, SiGe, SiC or SiO₂, and no other material's, passivant's or step's energy was checked."], "members": [{"member": "a dangling bond on C, backed by three Si, at H185, 0.8 Å into the 4H-SiC from interface 2, the C face, (000-1), of 4H-SiC under SiO₂", "note": "In HSE06 the path passes a well of at least 1.54 eV, so it is more than one step, and only one of its tops was climbed.", "HSE06": 5.47, "HISS": 5.6, "r²SCAN": 5.0, "r²SCAN+rVV10": 4.8, "RPBE": 5.6}, {"member": "a dangling bond on C, backed by three Si, at H187, 0.8 Å into the 4H-SiC from interface 2, the C face, (000-1), of 4H-SiC under SiO₂", "note": "In r²SCAN the program warned that an end may lie above its minimum, which would make the barrier from it too low.", "HSE06": 5.17, "HISS": 5.28, "r²SCAN": 4.78, "r²SCAN+rVV10": 4.59, "RPBE": 5.39}, {"member": "a dangling bond on Si, backed by three C, at H183, 0.8 Å into the 4H-SiC from interface 1, the Si face, (0001), of 4H-SiC under SiO₂", "HSE06": 1.32, "HISS": 1.34, "r²SCAN": 0.96, "r²SCAN+rVV10": 0.77, "RPBE": 1.49}, {"member": "a dangling bond on Si, backed by three O, at H189, 4.6 Å into the amorphous SiO₂ from interface 1, the Si face, (0001), of 4H-SiC under SiO₂", "HSE06": 1.52, "HISS": 1.61, "r²SCAN": 1.27, "r²SCAN+rVV10": 1.12, "RPBE": 1.63}], "agreement": {"margin": 0.05, "all methods": {"on_each_member's_sign": {"agree": 4, "disagree": 0}, "on_each_pair's_order": {"agree": 6, "disagree": 0}}, "HISS against HSE06": {"on_each_member's_sign": {"agree": 4, "disagree": 0}, "on_each_pair's_order": {"agree": 6, "disagree": 0}, "mean_difference": 0.0875, "mean_absolute_difference_as_percent_of_the_mean_size": 2.6, "mean_absolute_difference_in_changes_between_members_as_percent_of_their_mean_size": 2.2}, "r²SCAN against HSE06": {"on_each_member's_sign": {"agree": 4, "disagree": 0}, "on_each_pair's_order": {"agree": 6, "disagree": 0}, "mean_difference": -0.367, "mean_absolute_difference_as_percent_of_the_mean_size": 10.9, "mean_absolute_difference_in_changes_between_members_as_percent_of_their_mean_size": 4.3}, "r²SCAN+rVV10 against HSE06": {"on_each_member's_sign": {"agree": 4, "disagree": 0}, "on_each_pair's_order": {"agree": 6, "disagree": 0}, "mean_difference": -0.55, "mean_absolute_difference_as_percent_of_the_mean_size": 16.3, "mean_absolute_difference_in_changes_between_members_as_percent_of_their_mean_size": 5.2}, "RPBE against HSE06": {"on_each_member's_sign": {"agree": 4, "disagree": 0}, "on_each_pair's_order": {"agree": 6, "disagree": 0}, "mean_difference": 0.157, "mean_absolute_difference_as_percent_of_the_mean_size": 4.7, "mean_absolute_difference_in_changes_between_members_as_percent_of_their_mean_size": 2.3}}}, {"quantity": "the reaction energy between the separated reactants and products, in eV", "methods_and_checks": ["Plane-wave PAW DFT, with waves that fade out about a cutoff of 510 eV and end at 561, the one k-point (¼, ¼, ¼) and 0.01 eV of Gaussian smearing. A learned potential proposed each route, and r²SCAN and HSE06 each relaxed its ends and its elastic band, unless a member's note says otherwise. The other hybrids are single points on HSE06's path, and the other functionals on r²SCAN's. Each member has its own lowest route, so the partner atoms can differ, as well as what the series changes. A route has a start and an end. Each is this route's own local minimum, with the reactants or the products side by side, and their lowest form can lie well under it. A site alone was relaxed once from the clean stack's structure, with no search for lower forms. Against 10 measured activation energies of H₂'s reaction with dangling bonds and of the H's loss, with zero-point terms, HSE06 was 0.35 eV off on average (16% of their size). That missed our marks, but beat predicting no change between like cases. The others' mean misses were: HISS 0.36 eV (17%), r²SCAN 0.39 eV (18%). At the Si and Ge of a channel, its barriers counted from H₂ in the gas were on average 0.33 eV too low (21%), and its energies to free an H atom 0.48 eV too high (18%). Some of the measured barriers count from H₂ dissolved in the oxide, which could move that first error by 0.1 eV (6%) either way. Those are all in Si, SiGe, SiC or SiO₂, and no other material's, passivant's or step's energy was checked."], "members": [{"member": "a dangling bond on C, backed by three Si, at H185, 0.8 Å into the 4H-SiC from interface 2, the C face, (000-1), of 4H-SiC under SiO₂", "note": "In HSE06 the path passes a well of at least 1.54 eV, so it is more than one step, and only one of its tops was climbed.", "HSE06": 2.11, "HISS": 2.14, "r²SCAN": 1.9, "r²SCAN+rVV10": 1.81, "RPBE": 2.12}, {"member": "a dangling bond on C, backed by three Si, at H187, 0.8 Å into the 4H-SiC from interface 2, the C face, (000-1), of 4H-SiC under SiO₂", "note": "In r²SCAN the program warned that an end may lie above its minimum, which would make the barrier from it too low.", "HSE06": 2.06, "HISS": 2.11, "r²SCAN": 1.86, "r²SCAN+rVV10": 1.77, "RPBE": 2.04}, {"member": "a dangling bond on Si, backed by three C, at H183, 0.8 Å into the 4H-SiC from interface 1, the Si face, (0001), of 4H-SiC under SiO₂", "HSE06": -0.83, "HISS": -0.88, "r²SCAN": -1.09, "r²SCAN+rVV10": -1.15, "RPBE": -0.68}, {"member": "a dangling bond on Si, backed by three O, at H189, 4.6 Å into the amorphous SiO₂ from interface 1, the Si face, (0001), of 4H-SiC under SiO₂", "HSE06": -1.24, "HISS": -1.3, "r²SCAN": -1.45, "r²SCAN+rVV10": -1.5, "RPBE": -1.12}], "agreement": {"margin": 0.05, "all methods": {"on_each_member's_sign": {"agree": 4, "disagree": 0}, "on_each_pair's_order": {"agree": 5, "disagree": 0, "too_close_to_tell": 1}}, "HISS against HSE06": {"on_each_member's_sign": {"agree": 4, "disagree": 0}, "on_each_pair's_order": {"agree": 5, "disagree": 0, "too_close_to_tell": 1}, "mean_difference": -0.0075, "mean_absolute_difference_as_percent_of_the_mean_size": 3.0, "mean_absolute_difference_in_changes_between_members_as_percent_of_their_mean_size": 3.2}, "r²SCAN against HSE06": {"on_each_member's_sign": {"agree": 4, "disagree": 0}, "on_each_pair's_order": {"agree": 5, "disagree": 0, "too_close_to_tell": 1}, "mean_difference": -0.22, "mean_absolute_difference_as_percent_of_the_mean_size": 14.1, "mean_absolute_difference_in_changes_between_members_as_percent_of_their_mean_size": 1.4}, "r²SCAN+rVV10 against HSE06": {"on_each_member's_sign": {"agree": 4, "disagree": 0}, "on_each_pair's_order": {"agree": 5, "disagree": 0, "too_close_to_tell": 1}, "mean_difference": -0.292, "mean_absolute_difference_as_percent_of_the_mean_size": 18.8, "mean_absolute_difference_in_changes_between_members_as_percent_of_their_mean_size": 1.5}, "RPBE against HSE06": {"on_each_member's_sign": {"agree": 4, "disagree": 0}, "on_each_pair's_order": {"agree": 5, "disagree": 0, "too_close_to_tell": 1}, "mean_difference": 0.065, "mean_absolute_difference_as_percent_of_the_mean_size": 4.8, "mean_absolute_difference_in_changes_between_members_as_percent_of_their_mean_size": 4.8}}}]}